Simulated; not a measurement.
{"formula": "MgCdSe2", "space_group": "Pmn2_1", "property": "orbital make-up of the electronic states", "method": {"name": "r²SCAN+rVV10, with Löwdin's projections of the states", "program": "our DFT code", "known_error": "In our tests on 61 crystals, our DFT code and VASP agreed within 0.05 eV on a centre and 1 point on a share nine times in ten, but another choice of orbitals often changes a share by 10 to 60% of itself, and typically moves a centre by 0.1 eV, or by 0.3 for an early metal's d and 0.7 for a metal's p."}, "notes": ["Our DFT code projects the states on free atoms' orbitals, made orthogonal by Löwdin's method, and our own script averages over energy, so counts and shares are approximate.", "A shell's centre is the mean energy of the middle 80% of its filled states, over all its element's atoms, and its marks are the means around their 10% and 90% points. Its count includes its share of the bonds, so a formally empty shell has one too.", "In our tests against measurement (in arXiv:1505.05245 and arXiv:2007.11150), r²SCAN put the d states of Zn and Cd 1.6 to 3.2 eV too high.", "Energies are from the valence-band top, and states are counted down to −17 eV. A shell may have gaps between its marks, so its centre is a mean and needn't be a level. Weight in a distant band can pull a mark far out, and the centre too.", "The shares of the highest filled and the lowest empty state are means over any states that are degenerate with them. Those within 0.3 eV can differ, since a flatter band nearby can outweigh that state.", "These states are calculated without spin–orbit coupling, which would split Se 4p.", "The remaining notes are on the crystal's structure and ground state.", "The gap in r²SCAN+rVV10 is typically 20 to 30% too narrow, by our tests."], "caution": "Some of these results are doubtful; see the notes after them.", "structure": {"cell": {"a": 3.899, "b": 8.083, "c": 6.37}, "sites": [["Mg", "2a", 0, 0.098, 0], ["Cd", "2a", 0, 0.3815, 0.3955], ["Se", "2a", 0, 0.1021, 0.5982], ["Se", "2a", 0, 0.6583, 0.6]], "relaxed_in": "r²SCAN+rVV10", "starting_structure": "a calculated one from the Alexandria database"}, "values": {"filled_shells": {"Cd 4d": {"electrons_per_atom": 10.0, "centre_eV": -8.11, "lower_mark_eV": -8.3, "upper_mark_eV": -7.9}, "Se 4p": {"electrons_per_atom": 5.3, "centre_eV": -2.04, "lower_mark_eV": -4.1, "upper_mark_eV": -0.7}}, "shares_within_0.3_eV_of_the_valence_band_top_percent": {"Se 4p": 97, "Cd 4d": 1, "the rest": 2}, "shares_within_0.3_eV_of_the_conduction_band_bottom_percent": {"Se 4p": 14, "the rest": 86}, "shares_of_the_highest_filled_state_percent": {"Se 4p": 98, "the rest": 2}, "shares_of_the_lowest_empty_state_percent": {"Se 4p": 7, "the rest": 93}}, "ground_state": {"method": "r²SCAN+rVV10", "program": "our DFT code", "energy_above_hull_meV_per_atom": 80, "magnetic_order": "none"}, "notes_on_the_results": {"notes": ["At the conduction-band bottom the band is so light that few k-points lie near it, so the shares within 0.3 eV of it may be off by 10 points.", "The rest of the states lies in shells that aren't named, such as most elements' outer s, or in no orbital, as between the atoms. At the conduction-band bottom it is so large that the named shells are a poor description. Most metals' empty p shells aren't projected on, so their neighbours' counts and shares take in part of that weight.", "The remaining notes are on the crystal's structure and ground state.", "The crystal's relaxation began in space group P2_1 with 8 atoms in the primitive cell, and ended within 0.03 Å of the higher symmetry of space group Pmn2_1.", "Another structure of this formula, one built by analogy in space group P-4m2, lies 66 meV per atom below the crystal."]}, "run_times": {"this_property": ["Our DFT code, r²SCAN+rVV10 single point with density of states (8 atoms, 84 k-points, 882-point k-mesh for the density of states): 24 s on 16 vCPUs (AMD EPYC)."]}}